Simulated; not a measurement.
{"formula": "BaHfF6", "space_group": "Fm-3m", "property": "relaxed structure and formation energy", "method": {"name": "r²SCAN", "program": "dft", "known_error": "On oxides and halides in our tests, it missed measured formation enthalpies by 0.07 eV per atom and volumes by 1% on average. Its competing phases and elements may have used any of our builds. Put on one zero, their energies agreed within 0.13 meV per atom in nine of ten, but about one magnetic run in fifty ended in another state."}, "notes": ["A learned potential took the relaxation's first steps, and DFT finished it. No distortion of lower symmetry was looked for, except any that an order of spins or orbitals brings, so the crystal may be unstable against one.", "The values with spin–orbit coupling rest on a further run, with no atom moved. All the others leave it out.", "The hull is built from a list of measured and predicted phases of these elements, in the same method. Most of those were relaxed by a learned potential and then loosely by DFT, which in a few left the potential's cell as it was.", "In our tests the cohesive energies of 22 transition metals missed by 0.4 eV per atom on average, and a compound carries its elements' errors in proportion.", "The formation energy is relative to bcc Ba, hcp Hf and F₂ molecules.", "The gap of a halide in r²SCAN is typically 25 to 35% too narrow, by our tests."], "caution": "Some of these results are doubtful; see the notes after them.", "structure": {"cell": {"a": 9.202}, "sites": [["Ba", "4a", 0, 0, 0], ["Hf", "4b", 0.5, 0.5, 0.5], ["F", "24e", 0.2822, 0, 0]], "relaxed_in": "r²SCAN", "before_relaxation": {"source": "a calculated one from the Open Quantum Materials Database", "space_group": "Fm-3m", "cell": {"a": 8.987}, "sites": [["Ba", "4a", 0, 0, 0], ["Hf", "4b", 0.5, 0.5, 0.5], ["F", "24e", 0.2791, 0, 0]]}}, "values": {"formation_energy_eV_per_atom": -4.118, "energy_above_hull_meV_per_atom": 74, "cohesive_energy_eV_per_atom": 5.83, "band_gap_eV": 7.94, "gap_is_direct": true, "least_direct_gap_eV": 7.94, "density_g_per_cm3": 3.66, "volume_Å3_per_atom": 24.35, "magnetic_order": "none", "formation_energy_with_spin_orbit_eV_per_atom": -4.116, "band_gap_with_spin_orbit_eV": 7.93, "least_direct_gap_with_spin_orbit_eV": 7.93, "dimensions_of_bonding": 3, "is_polar": false, "nearest_neighbours_Å": {"Hf–F": 2.0, "Ba–F": 2.6}, "neighbours": {"Ba": "6 F at 2.60 Å [BaF₆ octahedron]", "Hf": "6 F at 2.00 Å [HfF₆ octahedron]", "F": "1 Hf at 2.00 Å and 1 Ba at 2.60 Å"}, "lowest_mixture_of_other_formulas": [{"formula": "Ba2HfF8", "space_group": "Pnma", "share_of_atoms": 0.688, "formation_energy_eV_per_atom": -4.231, "structure_is_by_analogy": true}, {"formula": "HfF4", "space_group": "P4_2/m", "share_of_atoms": 0.312, "formation_energy_eV_per_atom": -4.076, "structure_is_by_analogy": true}], "energy_above_that_mixture_meV_per_atom": 65}, "notes_on_the_results": {"notes": ["Through its 6 F, Ba shares corners with 6 Hf. Through its 6 F, Hf shares corners with 6 Ba.", "The crystal lies 74 meV per atom above another structure of this formula, one built by analogy with a form of BaZrF₆, in space group P2_1/c. That structure has a formation energy of −4.192 eV per atom and 14.1 Å³ per atom, and is listed with 32 atoms in its primitive cell. On its own mesh of k-points, that structure's gap is 8.1 eV in r²SCAN.", "The HfF₄ in the mixture lies 6 meV per atom below a measured form, which is in space group C2/c (COD 1539700).", "The relaxed crystal is itself among the listed phases, one from OQMD.", "No moments survive from a start with parallel spins.", "The band gap is direct, at Γ."]}, "run_times": {"relaxation_and_ground_state": ["The learned potential PET-MAD, first guess at the structure, which DFT may not use (8 atoms): 11 s on 4 vCPUs (AMD EPYC).", "r²SCAN single point, 3 runs (8 atoms): from 7 s (3×3×3 k-mesh) to 11 s (6×6×6 k-mesh) on 4 vCPUs (Intel Xeon), summing to 26 s.", "r²SCAN relaxation (8 atoms, 4×4×4 k-mesh, 5 steps): 5 s on 4 vCPUs (AMD EPYC).", "r²SCAN single point with band energies, 2 runs (8 atoms, 4×4×4 k-mesh): 12 s (bands at 2 k-points) and 21 s (bands at 32 k-points) on 4 vCPUs (Intel Xeon).", "r²SCAN+SOC single point with band energies (8 atoms, 3×3×3 k-mesh, bands at 5 k-points): 12 s on 4 vCPUs (Intel Xeon).", "Together these used 5.8 vCPU-minutes."]}}